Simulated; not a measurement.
{"formula": "Zr(SeO3)2", "space_group": "P2_1/c", "property": "band gap under pressure", "method": {"name": "r²SCAN, from cells of slightly less and more volume with the shape and atoms relaxed, at 0 K", "program": "dft", "known_error": "In our tests of r²SCAN on nine mostly stiff crystals without moments, the gap's dE/d ln V was on average 1.0 eV from the measured one and its dE/dP 7 meV per GPa, though a soft crystal's error per GPa can be many times that."}, "notes": ["The remaining notes are on the crystal's structure and ground state.", "The gap in r²SCAN is typically 20 to 30% too narrow, by our tests."], "structure": {"cell": {"a": 5.002, "b": 8.705, "c": 7.029, "beta": 110.5}, "sites": [["Zr", "2a", 0, 0, 0], ["Se", "4e", 0.349, 0.1318, 0.662], ["O", "4e", 0.108, 0.0411, 0.7421], ["O", "4e", 0.2375, 0.1832, 0.156], ["O", "4e", 0.3604, 0.641, 0.6215]], "relaxed_in": "r²SCAN", "starting_structure": "a guess, made by putting other elements into another crystal's structure, and relaxing or resizing it with learned potentials"}, "values": {"gap_slope_with_pressure_meV_per_GPa": -73.9, "gap_slope_with_log_volume_eV": 2.22, "least_direct_gap_slope_with_log_volume_eV": 2.22, "hydrostatic_bulk_modulus_GPa": 30.0}, "ground_state": {"method": "r²SCAN", "program": "dft", "energy_above_hull_meV_per_atom": 0, "band_gap_eV": 4.33, "magnetic_order": "none"}, "notes_on_the_results": {"notes": ["With 2% less and more volume (steps of 0.02 in ln V), and the shape and atoms relaxed, the pressure changes by +0.66 and −0.54 GPa, which is a bulk modulus of 30.0 GPa. Each 1% of volume changes a by 0.32%, b by 0.21% and c by 0.68%, and the angles too.", "The r²SCAN gap changes by −49 meV when squeezed and by +40 meV when stretched, so dE/d ln V is 2.22 eV and dE/dP is −73.9 meV per GPa.", "The gap stays direct, so the least direct gap has nearly the same slope."]}, "run_times": {"this_property": ["r²SCAN relaxation in a fixed cell, 9 runs (18 atoms, 144 k-points): from 15 s (1 step) to 51 s (6 steps) on 16 vCPUs (AMD EPYC), summing to 4.5 min.", "r²SCAN single point with band energies, 3 runs (18 atoms, 40 k-points, bands at 62 k-points): 8 to 10 s each on 16 vCPUs, summing to 27 s.", "Together these used 79 vCPU-minutes."]}}